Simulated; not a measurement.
{"formula": "Sr2B2S5", "space_group": "P1", "property": "Raman spectrum", "method": {"name": "harmonic modes at Γ, from force constants by displacements in r²SCAN+rVV10, and Born charges and Raman tensors by perturbation theory in r²SCAN, with Placzek's formula for a powder's areas at 532 nm and 300 K, off resonance", "program": "The DFT code, with our own scripts for the modes, their symmetries and their areas", "known_error": "In our tests on 40 insulators, half of 110 measured Raman lines were met within 1.4%, and nine in ten within 7%; the line of largest area was the one that is measured strongest in 8 of 10 crystals (whose spectra we took from memory), and no efficiency was set against a measured one."}, "notes": ["Strongest means of largest area. Widths aren't calculated, and a narrow line may stand taller.", "Only a few kinds of bond are examined in naming a mode's motion, so it may also stretch others.", "Stability away from Γ wasn't calculated.", "The remaining notes are on the crystal's structure and ground state.", "The gap in r²SCAN+rVV10 is typically 20 to 30% too narrow, by our tests."], "caution": "Some of these results are doubtful; see the notes after them.", "structure": {"cell": {"a": 5.571, "b": 6.089, "c": 7.949, "alpha": 100.59, "beta": 106.74, "gamma": 113.4}, "sites": [["Sr", "1a", 0, 0, 0], ["Sr", "1a", 0.3558, 0.8007, 0.4307], ["B", "1a", 0.2128, 0.2669, 0.5973], ["B", "1a", 0.2888, 0.6614, 0.9748], ["S", "1a", -0.0006, 0.9701, 0.6177], ["S", "1a", -0.029, 0.4783, 0.0048], ["S", "1a", 0.3414, 0.2895, 0.4144], ["S", "1a", 0.3698, 0.5913, 0.7661], ["S", "1a", 0.5559, 0.971, 0.1396]], "relaxed_in": "r²SCAN+rVV10", "starting_structure": "a calculated one from the Alexandria database"}, "values": {"lines_allowed_by_symmetry": 24, "strongest_line_cm-1": 418, "strongest_line_percent_of_area": 13, "strongest_line_efficiency_1e-9_per_cm_per_sr": 100, "total_efficiency_1e-9_per_cm_per_sr": 810, "lines": [{"frequency_cm-1": 66, "symmetry": "A", "area_percent_of_strongest": 78, "kinetic_energy_and_motion": "Sr 76%, S 23%"}, {"frequency_cm-1": 76, "symmetry": "A", "area_percent_of_strongest": 38, "kinetic_energy_and_motion": "Sr 71%, S 27%"}, {"frequency_cm-1": 95, "symmetry": "A", "area_percent_of_strongest": 18, "kinetic_energy_and_motion": "S 83%"}, {"frequency_cm-1": 105, "symmetry": "A", "area_percent_of_strongest": 19, "kinetic_energy_and_motion": "S 56%, Sr 39%"}, {"frequency_cm-1": 118, "symmetry": "A", "area_percent_of_strongest": 28, "kinetic_energy_and_motion": "S 66%, Sr 32%; bends B₂S₅ groups"}, {"frequency_cm-1": 124, "symmetry": "A", "area_percent_of_strongest": 54, "kinetic_energy_and_motion": "S 56%, Sr 40%"}, {"frequency_cm-1": 134, "symmetry": "A", "area_percent_of_strongest": 26, "kinetic_energy_and_motion": "S 54%, Sr 42%"}, {"frequency_cm-1": 139, "symmetry": "A", "area_percent_of_strongest": 38, "kinetic_energy_and_motion": "S 65%, Sr 30%"}, {"frequency_cm-1": 151, "symmetry": "A", "area_percent_of_strongest": 81, "kinetic_energy_and_motion": "S 78%, Sr 19%"}, {"frequency_cm-1": 168, "symmetry": "A", "area_percent_of_strongest": 36, "kinetic_energy_and_motion": "S 65%, Sr 31%"}, {"frequency_cm-1": 177, "symmetry": "A", "area_percent_of_strongest": 42, "kinetic_energy_and_motion": "S 63%, Sr 31%"}, {"frequency_cm-1": 189, "symmetry": "A", "area_percent_of_strongest": 36, "kinetic_energy_and_motion": "S 78%, Sr 18%"}, {"frequency_cm-1": 212, "symmetry": "A", "area_percent_of_strongest": 20, "kinetic_energy_and_motion": "S 93%; bends B₂S₅ groups"}, {"frequency_cm-1": 260, "symmetry": "A", "area_percent_of_strongest": 39, "kinetic_energy_and_motion": "S 92%; bends B₂S₅ groups"}, {"frequency_cm-1": 316, "symmetry": "A", "area_percent_of_strongest": 17, "kinetic_energy_and_motion": "S 90%; bends B₂S₅ groups"}, {"frequency_cm-1": 330, "symmetry": "A", "area_percent_of_strongest": 39, "kinetic_energy_and_motion": "S 88%; bends B₂S₅ groups"}, {"frequency_cm-1": 418, "symmetry": "A", "area_percent_of_strongest": 100, "kinetic_energy_and_motion": "S 75%, B 25%; stretches B–S symmetrically"}, {"frequency_cm-1": 428, "symmetry": "A", "area_percent_of_strongest": 20, "kinetic_energy_and_motion": "B 75%, S 25%; bends B₂S₅ groups"}, {"frequency_cm-1": 478, "symmetry": "A", "area_percent_of_strongest": 2, "kinetic_energy_and_motion": "B 52%, S 48%; bends B₂S₅ groups"}, {"frequency_cm-1": 491, "symmetry": "A", "area_percent_of_strongest": 3, "kinetic_energy_and_motion": "S 71%, B 29%; stretches B–S"}, {"frequency_cm-1": 763, "symmetry": "A", "area_percent_of_strongest": 5, "kinetic_energy_and_motion": "B 79%, S 21%; stretches B–S"}, {"frequency_cm-1": 811, "symmetry": "A", "area_percent_of_strongest": 32, "kinetic_energy_and_motion": "B 84%, S 16%; stretches B–S symmetrically"}, {"frequency_cm-1": 902, "symmetry": "A", "area_percent_of_strongest": 10, "kinetic_energy_and_motion": "B 84%, S 16%; stretches B–S antisymmetrically"}, {"frequency_cm-1": 933, "symmetry": "A", "area_percent_of_strongest": 1, "kinetic_energy_and_motion": "B 86%; stretches B–S antisymmetrically"}], "optical_modes_by_where_symmetry_allows_them": {"Raman and infrared": "24A"}, "mean_electronic_permittivity": 3.94}, "ground_state": {"method": "r²SCAN+rVV10", "program": "dft", "energy_above_hull_meV_per_atom": 80, "magnetic_order": "none"}, "notes_on_the_results": {"notes": ["The line at 151 cm⁻¹ is 81% as strong as the strongest, so a small error could make them change places.", "In the vibration at 418 cm⁻¹, with the largest move of an atom taken as 0.1 Å, the first-order changes of length include +0.02 to +0.05 Å for B–S (1.79 to 1.86 Å long, and changing most at 1.86) and −0.04 to +0.03 Å for Sr–S (2.95 to 3.16 Å long, and changing most at 3.15).", "For the three strongest lines, the sites with at least 15% of the kinetic energy are: S1 (21%), B1 (21%), S2 (20%) and S4 (16%) in the A line at 418 cm⁻¹; S1 (49%), S4 (18%) and Sr2 (18%) in the A line at 151 cm⁻¹; Sr2 (49%) and Sr1 (27%) in the A line at 66 cm⁻¹. An element's sites are numbered in the structure's order.", "With a least direct gap of only 3.00 eV in r²SCAN+rVV10, the Raman strengths are rough, and in our test a gap of 1.2 eV gave ZnO the wrong strongest line. They grow fast as a gap narrows, so any error in the gap shows in them, and a laser of 2.33 eV that is near the real gap, or above it, gives other strengths, by resonance.", "Polar modes are given at their transverse frequencies, with only the Raman area that is scattered within about 15 cm⁻¹ of those. Their longitudinal and oblique waves scatter at other frequencies, up to 972 cm⁻¹, and are left out of the lines, the total and the shares."]}, "run_times": {"this_property": ["r²SCAN+rVV10 finite-difference Γ-point phonons with their ground state (9 atoms, 75 k-points): 74 s on 16 vCPUs (AMD EPYC).", "r²SCAN DFPT permittivity and Born charges with their ground state (9 atoms, 75 k-points, further k-points of its own for the field's response): 9 s on 16 vCPUs (AMD EPYC).", "r²SCAN DFPT Raman tensors and χ⁽²⁾ with their ground state (9 atoms, 48 k-points, further k-points of its own for the field's response): 4.0 min on 16 vCPUs (Intel Xeon).", "Together these used 86 vCPU-minutes."]}}